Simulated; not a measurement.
{"title": "Selective deposition: Hf(NO₃)₄ [tetrakis(nitrato)hafnium] on a layer of the inhibitor SiMe₃(NMe₂) [(dimethylamino)trimethylsilane] on bare W(110)", "layer": {"each_molecule_binds_by": "SiMe₃(NMe₂) → SiC₅H₁₄N* + ½ H₂", "molecules_in_the_full_cell": 3, "molecules_per_nm2": 2.0, "note": "The layer is taken as given here, whether or not it would form and last at a process's temperature."}, "notation": "A star marks what is bound to the surface, and an inhibitor's group is written as its formula in square brackets.", "series": [{"series": "Selective deposition: Hf(NO₃)₄ [tetrakis(nitrato)hafnium] on a layer of SiMe₃(NMe₂) [(dimethylamino)trimethylsilane] on each surface", "what_changes": "the surface"}, {"series": "Selective deposition: each precursor on a layer of SiMe₃(NMe₂) [(dimethylamino)trimethylsilane] on bare W(110)", "what_changes": "the precursor"}, {"series": "Selective deposition: Hf(NO₃)₄ [tetrakis(nitrato)hafnium] on a layer of each inhibitor on bare W(110)", "what_changes": "the inhibitor"}], "method": {"slab": "The slab was cut from the bulk crystal, with 4 atomic layers. The lowest 2 are held at the bulk's places. Its pattern was then repeated in a wider cell. Learned potentials proposed the layer's packing. For this record DFT relaxed all but the 42 held atoms of the slab's 147 (W₈₄Si₃C₁₅H₄₂N₃), in a periodic cell of 12.94 by 12.94 Å at 118° (1.48 nm²) that is 30 Å high. Those atoms and that height are the full layer's.", "dft": "Plane-wave PAW DFT, with a cutoff of 540 eV (around which the plane waves fade out), a 2×2 mesh of k-points shifted from Γ by 0.5 and 0.5 of a step, Gaussian smearing of 0.2 eV and a dipole correction. Each gas is one molecule in a box, at the same cutoff. Structures were converged on r²SCAN+rVV10's own forces, to 0.05 eV/Å, or at worst 0.1, unless a doubt says otherwise, by our optimiser, in which a learned potential only chooses the next point. Each energy is then a single point with a search for lower electronic states, magnetic ones included. The values in optB88-vdW and rev-vdW-DF2 are such single points on r²SCAN+rVV10's structures, and not those methods' own minima or saddles.", "search": "The structures were proposed by the potential PET-MAD (PET-MAD-S 1.6, learned from r²SCAN without spin), with D3(BJ) added. For binding, the whole precursor was dropped on the layer from up to 32 starts, and the lowest were briefly annealed with the layer. A reaction's own start counts as bound too, unless the potential's way in to it has a hump that would hinder it. A lower start behind such a hump is noted, or listed as a reaction if it binds by over 1.8 eV. Each search's energies count from the lowest, in DFT, of a few forms of the layer alone, among them any lower one that it had itself made. These reactions were searched, unless a note says otherwise: the sort that is fastest on the clean face and up to two others, at the roomiest places that the layer leaves, and the likeliest of a few sorts of attack on the inhibitor. For each, the precursor was lowered into the layer from up to 32 starts, held with its bonds half made, and annealed. The lowest structures were climbed to saddles, or scanned along those bonds. Where the top was low, the precursor was also drawn back out by stages, to look for a higher point on its way in. DFT then converged the best path's top and its products, but didn't follow the path between them. A saddle has a negative curvature in DFT along the reacting bonds, and may have soft unstable motions besides. Where none was reached, the top is a structure that springs held, without the springs' energy, which can lie above or below the true saddle. Where the way in has a top too, the values are for the one whose free energy at 500 K is estimated to be higher, and each rate takes whichever is higher by its own method and temperature. A second learned potential also annealed some of the best structures, and its structure is used where DFT found that clearly lower. A lower pose or path, or another reaction altogether, may exist.", "warnings": "The optimiser's points go through the program's interface for dynamics, which can warn of a trajectory's energy whenever the search jumps to an unrelated structure. A real change of electronic state at a given structure shows against its single point, and is then listed as a doubt.", "states": "All of these are r²SCAN+rVV10's, unless a key names another method. An atom's number is its place in the cell, and a bonded neighbour is any atom within about 1.3 times the sum of the covalent radii, which at a saddle can be a mere contact. Energies count from the surface before the step, with any arriving gas far away. Atoms' moments are Hirshfeld's. The dipole is the whole cell's, and is positive where its positive end is on top. The room above a site is the mean distance to the inhibitors' nearest heavy atom from points 1.5, 3 and 4.5 Å above it, each counted up to 6 Å. Positions are those of the precursor and the atoms that hold it, with the vacuum along +z.", "rates": "Rates are by transition-state theory, from each named method's energies on r²SCAN+rVV10's structures, with a value for each temperature. The spread is the range of the methods' logarithms. rev-vdW-DF2 and optB88-vdW are close kin, so their agreement shows little. Gases are ideal, with their translation, rigid rotation, symmetry number and spin. Estimated vibrations come from a rule of ours, which turns a gas's rigid motions into soft vibrations and is fitted to calculated ones, so their prefactors are only typical ones. On 919 calculated states, most of them outside that fit, it misses the free energy's thermal part by 12% on average (about 13-fold in a rate at 280 °C), and by far more with bulky ligands, so it's shifted to match a like calculated state where there is one. For a bulky precursor that is bonded or reacting on an insulator's layer, that shift instead comes from fits of ours to how tightly its structure is held, made on about 4,000 calculated states. With each face left out in turn, they miss those states' thermal part by 5% on average (about threefold in a rate at 250 °C). They're less sure in the most crowded states, and at a top that is no saddle. On a conductor's layer the same fits are used, and are less sure, since they were made on insulators. They're corrected there by half of their mean miss on the clean face, for that precursor or else for others. Every site is taken to cover 0.2 nm², to match the calculated one, to ignore its neighbours and to trap each molecule that strikes it while it's empty. Desorption follows from that by detailed balance. “At once” marks a constant over kT/h, about 10¹³ s⁻¹, where this theory fails and no spread is given. A reaction's rate is how fast an unreacted site is converted for good, if that were its only reaction. A product can fall back until its by-product leaves, or until a further step uses it up, which is assumed to take a second. Only the time that a site spends unreacted is counted, so a rate can exceed that step's. A reaction with no barrier, whose product lies below the bound molecule, is taken straight from the gas, with no wait as that molecule, so its rate is an upper limit. The rate includes the wait for a molecule, so it can't exceed the collisions, and methods that all reach that limit may still differ on the barrier. Tunnelling, other conformers and a weakly bound molecule's free gliding are left out, so the spread isn't the whole error. These are single steps on an ideal face, and not rates of growth."}, "known_errors": ["This method's transition states missed our check against measurements: r²SCAN+rVV10 put 18 of 19, mostly of small molecules on silicon and metals, lower against the gas than experiments do, and was off by 0.38 eV on average (76% of their mean size, or 3.7 decades in a rate at 250 °C), and rev-vdW-DF2 by 0.30 eV (59%). A second check judged r²SCAN+rVV10's mean errors by pass marks that we fixed beforehand. Its measurements are mostly of small molecules, and its desorptions mostly of weakly bound ones, near 200 K. The 55 free-energy barriers to desorption from metals were 22% off, mostly too high, which passes, but is no better than guessing one value for all (rev-vdW-DF2 was 30% off, mostly too low, and misses). Without Au and Ag r²SCAN+rVV10's error is 32%, which would miss. The 31 on bare oxides and graphite were 18% off, which passes (rev-vdW-DF2 was 29% off, and misses). The 20 prefactors of desorption were 1.5 decades off, mostly too high, which only just passes, but is no better than guessing one value for all. The 16 free-energy barriers to a first reaction on metals were 26% off, mostly too low, which misses (rev-vdW-DF2 was 26% off, mostly too low, and misses). The 14 free-energy barriers to a layer's decomposition on metals were 51% off, mostly too high, which misses, and is no better than guessing one value for all (rev-vdW-DF2 was 50% off, and misses). The worst was four times too high, in a perfect layer that left its fragments no free site, and 3 more layers gave no value. The 10 chances that a precursor reacts at a collision were 4.2 decades off, too high in 8, which misses, and is no better than guessing one value for all (rev-vdW-DF2 was 4.0 decades off, too high in 8, and misses). About half of those references are our estimates from the dose that saturates a face, whereas the calculation is for its best site. The 12 chances that H₂ or CH₄ reacts at a collision with a metal were 1.6 decades off, too high in 12, which passes (rev-vdW-DF2 was 1.0 decades off, too high in 10, and passes). The 43 full layers' densities were 27% off, which misses. On metals the outcome was right for 42 of 43 molecules that react on heating, and 18 of 27 that leave whole, which misses. Another 5 of its slowest cases hadn't ended. No rate was checked for a precursor of Mo, Ru or Hf, on a native oxide, or for any precursor on a layer.", "The layer is one packing in a small periodic cell, on an ideal slab, and a missing molecule repeats in every cell. A real layer has a range of gaps, and boundaries and dirt, and can spread aside to make room. A co-reactant can also change it, as by hydrolysing a silane's remaining ligands. So these numbers don't say whether a real film grows. No barrier in a layer has been checked against a measurement.", "Forty cases on layers were searched again, from another seed and with twice the effort. In r²SCAN+rVV10, 76 bound states moved by 0.06 eV on average (5% of the binding), and three were lower by 0.2 to 0.9 eV. 126 reactions' tops moved by 0.15 eV (13% of their mean distance from the gas's level): 12 were lower by 0.2 to 1.3 eV, and 14 higher by 0.2 to 1.0. So the fastest rate at 250 °C moved over a hundredfold on 17 of 75 faces. Both searches share their potentials and their rules for sites, and can miss the same path.", "Outside the rates, energies are electronic ones, extrapolated to no smearing, with no zero-point, thermal or entropy terms and no spin–orbit coupling. They hold for this slab and coverage, and the slab's size wasn't varied for this case.", "These are calculated steps on ideal slabs, and no forecast of whether or where a film grows, even where the methods agree. A rule that we built on such steps called 22 of 50 published cases of selective deposition rightly (44%), where always saying “no selectivity” gets 25."], "on_the_full_layer": {"the_layer_alone": {"room_above_the_roomiest_site_Å": 2.4, "work_function_eV": 2.84, "dipole_e_Å": 1.8}, "binding": {"doubts": ["Some of these results are doubtful; see the notes after them."], "value": {"quantity": "adsorption energy of the whole precursor, which is negative where it binds", "eV": {"r²SCAN+rVV10": -1.11, "optB88-vdW": -1.38, "rev-vdW-DF2": -1.06}, "agreement": "The slab's 3 methods with dispersion agree on the sign, and span 0.32 eV, or 29% of r²SCAN+rVV10's value."}, "held_by": "the charge that it has traded with the surface, with no bond or hydrogen bond, going by distances", "shortest_distances_Å": {"its O to an inhibitor's H": 2.25}, "height_of_its_Hf_above_the_undisturbed_layer's_highest_heavy_atom_Å": 2.1, "bader_charge_of_the_bound_molecule_e": -0.66, "notes_on_the_results": {"doubts": ["The bound precursor is partly or wholly an ion, with no bond to the face or the layer. Such ions repel, so this binding holds only for about one to a cell, and doesn't show that they would fill the sites. No hybrid checked that transfer of charge, which semilocal functionals tend to overstate."]}}, "reactions": [{"sort": "scission of its N–O bond", "equation": "Hf(NO₃)₄ → HfN₄O₁₂*, with its ring open, where the product has changes beyond this equation (1 more N–O bond parted)", "outcome": "The learned potential found no barrier to the change of bonds, and DFT didn't test that.", "doubts": ["Some of these results are doubtful; see the notes after them."], "values": [{"quantity": "reaction energy with all the products on the surface, from the layer and the gas apart", "eV": {"r²SCAN+rVV10": -9.31, "optB88-vdW": -8.93, "rev-vdW-DF2": -8.42}, "agreement": "The slab's 3 methods with dispersion agree on the sign, and span 0.89 eV, or 10% of r²SCAN+rVV10's value."}], "states": [{"state": "the products on the surface", "energy_eV": -9.31, "lengths_Å": {"N162–O164": 2.61, "N162–W64": 2.07, "O164–W82": 2.05}, "height_of_its_Hf_above_the_undisturbed_layer's_highest_heavy_atom_Å": -1.1, "bonded_neighbours_Å": {"W64": "O163 2.04, N162 2.07, 10 W at 2.68 to 3.22", "W82": "O164 2.05, N162 2.08, 10 W at 2.74 to 3.23", "N162": "O161 1.38, W81 2.04, W64 2.07, W82 2.08", "O164": "Hf148 2.04, W82 2.05"}, "bader_charges_e": {"W64": 0.64, "W82": 0.68, "N162": -0.81, "O164": -1.24}, "work_function_eV": 4.17, "dipole_e_Å": 0.73}], "positions_Å": {"the products on the surface": "W64 2.31 3.75 12.66; W65 2.23 6.65 12.68; W69 4.79 4.92 12.65; W81 -0.21 2.64 12.72; W82 -0.44 5.44 12.81; Hf148 0.11 5.56 16.41; O149 1.93 4.72 17.59; N150 2.48 5.86 17.66; O151 3.57 6.07 18.13; O152 1.76 6.81 17.15; O153 -1.90 4.69 16.32; N154 -1.68 3.65 17.07; O155 -2.53 2.82 17.27; O156 -0.52 3.60 17.52; O157 -0.54 5.99 18.58; N158 -1.05 7.13 18.32; O159 -1.55 7.84 19.15; O160 -1.00 7.44 17.08; O161 0.85 4.10 15.27; N162 0.67 4.05 13.90; O163 3.11 5.20 13.84; O164 -0.16 6.42 14.59"}, "notes_on_the_results": {"doubts": ["The search moved inhibitors by up to 2.7 Å across the face, and the energies include that. No barrier to those moves was calculated, so the layer may block more than this shows.", "Bonds that the equation doesn't show have changed in the products on the surface (N162–O163 parted), and its energy includes that."]}}], "not_searched": ["No further reaction was searched, since in the learned potential the precursor reacts freely with the face itself."], "rates": {"celsius": [150, 250, 350], "gas_pressure_Pa": 10, "log10_collisions_with_a_site_per_second": [4.1, 4.0, 4.0], "the_whole_molecule": {"vibrations": "estimated", "entropy_of_adsorption_J_per_mol_K_at_250_C_and_1_bar": -188, "desorption": {"log10_prefactor_per_second_at_250_C": 17.7, "arrhenius_activation_energy_eV_at_250_C": {"r²SCAN+rVV10": 0.99, "rev-vdW-DF2": 0.94, "optB88-vdW": 1.27}, "log10_rate_constant_per_second": {"r²SCAN+rVV10": [5.8, 8.1, 9.6], "rev-vdW-DF2": [6.4, 8.6, 10.0], "optB88-vdW": [2.5, 5.4, 7.4], "spread": [3.9, 3.2, 2.6]}}, "log10_share_of_sites_taken_if_it_did_not_react": {"r²SCAN+rVV10": [-1.7, -4.0, -5.6], "rev-vdW-DF2": [-2.3, -4.5, -6.0], "optB88-vdW": [0.0, -1.4, -3.4], "spread": [2.3, 3.1, 2.6]}}, "reactions": [{"equation": "Hf(NO₃)₄ → HfN₄O₁₂*, with its ring open, where the product has changes beyond this equation (1 more N–O bond parted)", "note": "No barrier was found on the path to its product, so its rate is an upper limit.", "vibrations": "estimated", "log10_chance_that_a_colliding_molecule_reacts_before_it_leaves": {"r²SCAN+rVV10": [0.0, 0.0, 0.0], "rev-vdW-DF2": [0.0, 0.0, 0.0], "optB88-vdW": [0.0, 0.0, 0.0], "spread": [0.0, 0.0, 0.0]}, "log10_rate_per_site_per_second": {"r²SCAN+rVV10": [4.1, 4.0, 4.0], "rev-vdW-DF2": [4.1, 4.0, 4.0], "optB88-vdW": [4.1, 4.0, 4.0], "spread": [0.0, 0.0, 0.0]}}]}}, "on_the_layer_with_one_molecule_missing": {"the_layer_alone": {"room_above_the_roomiest_site_Å": 4.3, "work_function_eV": 3.25, "dipole_e_Å": 1.46}, "binding": {"notes_on_the_results": {"doubts": ["No sound bound state of the whole precursor was found, but a pose reacted as DFT relaxed it."]}}, "reactions": [{"sort": "scission of its N–O bond", "equation": "Hf(NO₃)₄ → HfN₄O₁₂*, with its ring open, where the product has changes beyond this equation (1 O parted from the Hf and 4 more N–O bonds parted)", "outcome": "No barrier to the change of bonds was calculated, since in the learned potential this path's top lay over 0.4 eV under the gas, and the precursor didn't stay whole at its start.", "doubts": ["Some of these results are doubtful; see the notes after them."], "values": [{"quantity": "reaction energy with all the products on the surface, from the layer and the gas apart", "eV": {"r²SCAN+rVV10": -20.65, "optB88-vdW": -19.73, "rev-vdW-DF2": -19.23}, "agreement": "The slab's 3 methods with dispersion agree on the sign, and span 1.42 eV, or 7% of r²SCAN+rVV10's value."}], "states": [{"state": "the products on the surface", "energy_eV": -20.65, "lengths_Å": {"N129–O128": 2.74, "N129–W81": 2.01, "O128–W76": 2.07}, "height_of_its_Hf_above_the_undisturbed_layer's_highest_heavy_atom_Å": -2.1, "bonded_neighbours_Å": {"W76": "O128 2.07, C86 2.41, 10 W at 2.70 to 3.22", "W81": "N129 2.01, O128 2.03, O130 2.11, 10 W at 2.70 to 3.24", "O128": "W81 2.03, W76 2.07, W80 2.07", "N129": "O131 1.32, W64 1.97, W81 2.01"}, "bader_charges_e": {"W76": 0.55, "W81": 1.06, "O128": -1.14, "N129": -0.58}, "work_function_eV": 4.13, "dipole_e_Å": 0.75}], "positions_Å": {"the products on the surface": "W64 15.24 3.75 12.85; W65 15.09 6.50 12.67; W67 18.13 -0.65 12.60; W68 18.10 2.22 12.65; W69 17.82 4.98 12.63; W72 7.69 0.48 12.80; W76 10.20 1.55 12.73; W77 9.99 4.41 12.75; W78 15.79 -4.34 12.69; W80 12.89 -0.04 12.75; W81 12.73 2.77 12.79; W82 12.59 5.50 12.63; W83 15.66 -1.59 12.74; W84 15.46 1.06 12.52; Hf127 16.07 0.75 15.39; O128 11.87 1.33 13.93; N129 14.16 2.81 14.19; O130 11.70 4.24 13.90; O131 14.43 2.16 15.31; O132 16.33 -1.31 15.84; N133 16.16 -2.56 15.67; O134 15.84 -2.84 14.41; O135 14.64 -0.14 14.02; O136 16.51 2.23 13.93; N137 18.75 0.74 13.94; O138 16.20 5.20 13.88; O139 18.18 0.74 15.23; O140 14.89 0.49 17.31; N141 15.72 1.17 18.00; O142 15.60 1.38 19.17; O143 16.72 1.61 17.30"}, "notes_on_the_results": {"doubts": ["Bonds that the equation doesn't show have changed in the products on the surface (N129–O130, N133–O135, O136–N137 and N137–O138 parted), and its energy includes that."]}}, {"sort": "the reaction of a pose as DFT relaxed it", "equation": "Hf(NO₃)₄ → its products* (O–N parted and N–O parted)", "outcome": "A pose that the learned potential had reached from the gas, with springs keeping the precursor whole, reacted as DFT relaxed it. No barrier before that pose was searched for.", "values": [{"quantity": "reaction energy with all the products on the surface, from the layer and the gas apart", "eV": {"r²SCAN+rVV10": -10.95, "optB88-vdW": -10.38, "rev-vdW-DF2": -9.95}, "agreement": "The slab's 3 methods with dispersion agree on the sign, and span 1.00 eV, or 9% of r²SCAN+rVV10's value."}], "states": [{"state": "the products on the surface", "energy_eV": -10.95, "height_of_its_Hf_above_the_undisturbed_layer's_highest_heavy_atom_Å": -1.9, "bonded_neighbours_Å": {"Hf127": "8 O at 2.07 to 2.29, N141 2.66, N137 2.69, W81 3.29, W84 3.50, W80 3.60"}, "bader_charges_e": {"Hf127": 2.68}, "moments_muB": {"cell": 0.78, "Hf127": 0.03}, "work_function_eV": 4.26, "dipole_e_Å": 0.64}]}], "not_searched": ["No further reaction was searched, since in the learned potential the precursor reacts freely with the face itself."], "rates": {"celsius": [150, 250, 350], "gas_pressure_Pa": 10, "log10_collisions_with_a_site_per_second": [4.1, 4.0, 4.0], "reactions": [{"equation": "Hf(NO₃)₄ → HfN₄O₁₂*, with its ring open, where the product has changes beyond this equation (1 O parted from the Hf and 4 more N–O bonds parted)", "note": "No barrier was found on the path to its product, so its rate is an upper limit.", "vibrations": "estimated", "log10_chance_that_a_colliding_molecule_reacts_before_it_leaves": {"r²SCAN+rVV10": [0.0, 0.0, 0.0], "rev-vdW-DF2": [0.0, 0.0, 0.0], "optB88-vdW": [0.0, 0.0, 0.0], "spread": [0.0, 0.0, 0.0]}, "log10_rate_per_site_per_second_if_it_were_the_only_reaction": {"r²SCAN+rVV10": [4.1, 4.0, 4.0], "rev-vdW-DF2": [4.1, 4.0, 4.0], "optB88-vdW": [4.1, 4.0, 4.0], "spread": [0.0, 0.0, 0.0]}}, {"equation": "Hf(NO₃)₄ → its products* (O–N parted and N–O parted)", "note": "No barrier was found on the path to its product, so its rate is an upper limit.", "vibrations": "estimated", "log10_rate_per_site_per_second_if_it_were_the_only_reaction": {"r²SCAN+rVV10": [4.1, 4.0, 4.0], "rev-vdW-DF2": [4.1, 4.0, 4.0], "optB88-vdW": [4.1, 4.0, 4.0], "spread": [0.0, 0.0, 0.0]}}]}}, "run_times": ["annealing of the layer with the learned potential PET-MAD and D3(BJ), 2 runs (126 to 147 atoms): 424 to 437 s each on 16 vCPUs (AMD EPYC).", "search for the precursor's poses on the layer with the learned potential PET-MAD and D3(BJ), 2 runs (143 to 164 atoms): 763 to 1,032 s each on 16 vCPUs (AMD EPYC, Intel Xeon).", "search for the precursor's reaction in the layer with the learned potential PET-MAD and D3(BJ), 2 runs (143 to 164 atoms): 1,787 to 2,634 s each on 16 vCPUs (Intel Xeon).", "r²SCAN+rVV10 relaxation of a molecule in the DFT code, with the learned potential PET-MAD choosing the steps (17 atoms): 43 s on 16 vCPUs (AMD EPYC).", "r²SCAN+rVV10 single point of a molecule in the DFT code, with a search for lower electronic states (17 atoms): 58 s on 16 vCPUs (AMD EPYC).", "r²SCAN+rVV10 relaxation, with the learned potential PET-MAD choosing the steps, 10 runs (126 to 164 atoms): 66 to 3,132 s each on 16 vCPUs (AMD EPYC, Intel Xeon).", "anneals by molecular dynamics, and relaxations with a learned potential, and not DFT (164 atoms): 156 s on one shared H100.", "r²SCAN+rVV10 single point, with a search for lower electronic states, 6 runs (126 to 164 atoms): 1,259 to 2,093 s each on 16 vCPUs (AMD EPYC, Intel Xeon).", "rev-vdW-DF2 single point, with a search for lower electronic states, 4 runs (126 to 164 atoms): 531 to 753 s each on 16 vCPUs (AMD EPYC, Intel Xeon).", "optB88-vdW single point, with a search for lower electronic states, 4 runs (126 to 164 atoms): 408 to 1,514 s each on 16 vCPUs (AMD EPYC, Intel Xeon).", "rev-vdW-DF2 single point of a molecule in the DFT code, with a search for lower electronic states (17 atoms): 25 s on 16 vCPUs (AMD EPYC).", "optB88-vdW single point of a molecule in the DFT code, with a search for lower electronic states (17 atoms): 22 s on 16 vCPUs (AMD EPYC).", "rev-vdW-DF2 single point, with a search for lower electronic states, 2 runs (143 to 164 atoms): 384 to 1,821 s each on 32 vCPUs (AMD EPYC, Intel Xeon).", "optB88-vdW single point, with a search for lower electronic states, 2 runs (143 to 164 atoms): 289 to 510 s each on 32 vCPUs (AMD EPYC).", "r²SCAN+rVV10 relaxation, with the learned potential PET-MAD choosing the steps (143 atoms): 687 s on 32 vCPUs (AMD EPYC).", "r²SCAN+rVV10 single point, with a search for lower electronic states (143 atoms): 1,527 s on 32 vCPUs (Intel Xeon)."]}